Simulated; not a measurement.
{"formula": "CaSn(AsO4)2", "space_group": "C2/m", "property": "elastic stiffness", "method": {"name": "r²SCAN, from the stresses under strains of about 1% with the atoms relaxed, at 0 K", "program": "dft", "known_error": "In our tests of r²SCAN on semiconductors and insulators without moments, the bulk modulus was typically 6% from the measured one (167 crystals), and the shear modulus 4%, mostly too high (57)."}, "notes": ["The constants are the independent ones, in Voigt's notation, with x along a and y in the plane of a and b.", "The first three moduli are a polycrystal's, as Hill's means of Reuss's and Voigt's bounds, and they give the sound speeds and the Debye temperature. The hydrostatic bulk modulus is a single crystal's, in the limit of zero pressure. The minimum conductivity is Cahill's estimate of what vibrations alone would carry in the same solid fully disordered, at high temperature, and isn't the crystal's.", "An elastically stable crystal can still have unstable vibrations.", "The values leave out spin–orbit coupling.", "The remaining notes are on the crystal's structure and ground state.", "The gap in r²SCAN is typically 20 to 30% too narrow, by our tests."], "caution": "Some of these results are doubtful; see the notes after them.", "structure": {"cell": {"a": 8.125, "b": 5.541, "c": 7.226, "beta": 91.38}, "sites": [["Ca", "2a", 0, 0, 0], ["Sn", "2c", 0, 0, 0.5], ["As", "4i", 0.3638, 0, 0.7288], ["O", "4i", 0.2466, 0, 0.5331], ["O", "4i", 0.2788, 0, 0.9328], ["O", "8j", 0.0157, 0.2465, 0.2842]], "relaxed_in": "r²SCAN", "starting_structure": "a calculated one, made by putting other elements into a structure from the Materials Project or the Crystallography Open Database and relaxing it with the learned potential PET-OMat"}, "values": {"bulk_modulus_GPa": 64.8, "shear_modulus_GPa": 42.9, "young_modulus_GPa": 105, "poisson_ratio": 0.23, "elastically_stable": true, "elastic_constants_GPa": {"C11": 82.1, "C12": 47.6, "C13": 31.9, "C22": 215, "C23": 55.5, "C33": 111, "C44": 59.7, "C55": 49.3, "C66": 32.8, "C15": -24.3, "C25": -14.7, "C35": -11.2, "C46": -8.9}, "density_g_per_cm3": 4.46, "hydrostatic_bulk_modulus_GPa": 54.3, "bulk_modulus_bounds_GPa": [54.3, 75.3], "shear_modulus_bounds_GPa": [39.1, 46.6], "universal_anisotropy_index": 1.3, "bulk_over_shear_modulus": 1.51, "young_moduli_along_x_y_z_GPa": [59.6, 174, 91.0], "linear_compressibilities_along_x_y_z_per_TPa": [11.4, 1.09, 5.93], "longitudinal_sound_speed_km_per_s": 5.23, "transverse_sound_speed_km_per_s": 3.1, "mean_sound_speed_km_per_s": 3.43, "debye_temperature_K": 429, "minimum_lattice_thermal_conductivity_W_per_m_K": 1.1}, "ground_state": {"method": "r²SCAN", "program": "dft", "energy_above_hull_meV_per_atom": 36, "magnetic_order": "none"}, "notes_on_the_results": {"notes": ["The crystal is so anisotropic that its polycrystal's bulk modulus, and what follows from that, is only a rough guide."]}, "run_times": {"this_property": ["r²SCAN relaxation in a fixed cell for the elastic constants, 9 runs (12 atoms, 120 k-points): from 5 s (3 steps) to 13 s (6 steps) on 16 vCPUs (AMD EPYC), summing to 95 s."]}}